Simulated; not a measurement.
{"formula": "Hf4TiCu", "space_group": "P4/mmm", "property": "Bader charges", "method": {"name": "r²SCAN, with Bader's analysis of the density", "program": "our DFT code", "known_error": "In our tests on over 100 crystals, our DFT code's and VASP's mean charges of an element differed by 0.01 e in the median, and by about 0.3 e at most, in perchlorates, where our DFT code's match a calculation with all the electrons."}, "notes": ["Sites are numbered by element in the order of the structure's list, and are given only where an element's atoms differ by 0.05 e or more.", "A Bader charge is not an oxidation state: in a salt it's usually smaller, and in an alloy it also counts how the atoms share the space.", "Our own script averages the atoms' charges, and gives any maximum of the density on a bond between two like atoms of a non-metal or metalloid to those atoms.", "Electrons between the atoms, as in an electride, count as an atom's unless the density has a maximum there.", "The values leave out spin–orbit coupling.", "The remaining notes are on the crystal's structure and ground state.", "r²SCAN can give a metal moments that are too large, or that the real one lacks, and can choose the wrong order."], "structure": {"cell": {"a": 3.162, "c": 11.885}, "sites": [["Hf", "2g", 0, 0, 0.3546], ["Hf", "2h", 0.5, 0.5, 0.1751], ["Ti", "1a", 0, 0, 0], ["Cu", "1d", 0.5, 0.5, 0.5]], "relaxed_in": "r²SCAN", "starting_structure": "a calculated one from the Alexandria database"}, "values": {"mean_charges_e": {"Hf": 0.26, "Ti": 0.19, "Cu": -1.23}, "charges_of_unlike_sites_e": {"Hf1": 0.46, "Hf2": 0.06}, "mean_basin_volumes_Å3": {"Hf": 20.6, "Ti": 17.6, "Cu": 18.8}}, "ground_state": {"method": "r²SCAN", "program": "our DFT code", "energy_above_hull_meV_per_atom": 62, "magnetic_order": "antiferromagnetic"}, "run_times": {"this_property": ["Our DFT code, r²SCAN single point with Bader charges, 2 runs (12 atoms, 384 k-points, spin-polarised): 41 to 80 s each on 16 vCPUs (AMD EPYC)."]}}